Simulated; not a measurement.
{"material": "amorphous C₇₅H₂₅ at 2.478 g/cm³", "nominal_atomic_percent": {"C": 75.0, "H": 25.0}, "how_its_cells_were_made": "Learned potentials (NEPs) cooled 6 melts of about 120 atoms (starting temperature 4000 K) at 8.8 to 35 K/ps, at the stated density. Of several coolings of each, the amorphous one of lowest energy was annealed by the learned potential PET-MAD. The amorphous ones were 5 from NEP89. VASP, in r²SCAN+rVV10 without spin, then relaxed each glass's atoms at 0 K. Springs hindered gas molecules from forming while it was hot. The density is an input. So fast a quench leaves far more dangling bonds than a real film has, and the composition may really crystallise or unmix.", "remarks": ["Some of these results are doubtful; see the notes after them."], "cell": "Number 4 of 5. One cell's values scatter about the glass's.", "atoms_in_the_cell": {"C": 90, "H": 30}, "structure": {"method": "A learned potential's quench, last relaxed in r²SCAN+rVV10 by our DFT code.", "cubic_cell_side_angstrom": 9.064, "positions_angstrom": {"C": [[4.41, 5.27, 2.57], [1.14, 8.46, 8.26], [7.23, 2.59, 8.73], [6.31, 6.07, 6.02], [4.07, 1.04, 5.41], [7.93, 5.93, 2.18], [3.77, 8.72, 6.15], [4.45, 1.87, 8.32], [7.35, 8.68, 2.89], [5.24, 8.6, 8.26], [1.34, 6.93, 4.75], [6.05, 8.67, 5.54], [2.08, 6.56, 2.33], [8.53, 5.26, 5.34], [1.86, 4.72, 5.21], [1.22, 5.67, 0.01], [5.76, 5.42, 3.47], [4.79, 2.75, 7.05], [0.78, 7.88, 5.81], [7.34, 1.08, 3.43], [5.6, 1.03, 5.4], [1.98, 3.55, 7.3], [7.59, 8.77, 5.4], [3.94, 6.83, 0.64], [7.78, 6.39, 5.96], [0.63, 0.7, 4.08], [0.77, 8.74, 2.91], [5.07, 8.19, 6.76], [6.45, 7.65, 3.21], [5.25, 4.05, 7.63], [5.64, 0.93, 8.57], [1.49, 1.18, 6.45], [4.58, 5.53, 7.63], [1.42, 3.25, 8.51], [1.37, 0.2, 1.55], [1.1, 6.78, 1.11], [0.59, 1.36, 1.02], [6.38, 4.05, 3.47], [1.17, 1.83, 8.79], [0.69, 5.52, 4.85], [8.24, 0.88, 4.61], [8.8, 6.93, 1.86], [4.04, 5.5, 5.27], [2.63, 1.78, 3.0], [8.12, 3.9, 5.92], [1.7, 7.6, 3.41], [7.62, 7.84, 8.51], [5.48, 7.7, 4.37], [4.01, 8.27, 0.14], [4.89, 1.21, 3.19], [8.31, 4.54, 2.09], [3.45, 4.29, 3.2], [6.12, 2.08, 6.49], [7.41, 3.65, 2.7], [5.56, 6.72, 7.18], [6.03, 1.12, 0.94], [1.15, 2.01, 3.42], [6.74, 6.34, 2.85], [7.8, 2.21, 2.39], [2.18, 4.97, 6.73], [1.46, 6.06, 7.66], [1.19, 7.4, 7.25], [3.06, 4.75, 4.5], [3.6, 5.44, 6.56], [0.28, 2.38, 2.1], [5.37, 6.14, 4.81], [7.1, 1.93, 1.05], [1.09, 4.31, 0.41], [1.19, 0.28, 5.46], [1.25, 8.16, 0.53], [7.15, 5.03, 8.8], [6.77, 1.54, 7.75], [6.8, 3.13, 5.64], [3.71, 1.21, 3.92], [3.65, 2.27, 6.15], [0.35, 3.86, 1.59], [6.29, 3.83, 8.71], [8.57, 8.17, 2.46], [2.33, 2.43, 6.43], [8.35, 7.73, 5.69], [6.19, 3.04, 4.43], [4.01, 5.73, 8.96], [3.84, 0.23, 1.28], [5.02, 0.81, 1.86], [1.26, 0.82, 7.84], [2.71, 0.7, 1.84], [6.01, 1.58, 4.04], [3.63, 6.57, 2.08], [3.22, 3.12, 2.55], [6.2, 7.46, 8.42]], "H": [[5.71, 3.75, 0.58], [4.26, 2.52, 0.1], [1.79, 5.58, 2.68], [7.1, 5.56, 7.89], [8.25, 7.0, 8.72], [4.02, 7.43, 2.62], [4.83, 4.8, 1.69], [3.15, 8.37, 8.57], [1.12, 2.85, 4.1], [8.18, 4.79, 8.95], [3.69, 4.8, 0.36], [3.31, 8.02, 5.46], [8.93, 3.22, 5.65], [8.0, 8.32, 7.63], [6.31, 5.01, 6.28], [7.59, 0.87, 7.52], [7.71, 8.53, 0.27], [8.23, 4.02, 6.99], [2.33, 6.76, 5.13], [8.24, 2.93, 8.5], [6.81, 5.67, 0.52], [8.12, 6.2, 6.98], [4.52, 8.1, 4.07], [8.67, 0.94, 0.73], [5.97, 6.96, 0.28], [8.28, 1.77, 5.22], [2.6, 8.16, 3.64], [3.54, 1.32, 8.17], [3.07, 8.85, 6.94], [3.71, 3.05, 1.58]]}}, "density": {"method": "It's an input.", "g_per_cm3": 2.48}, "pressure": {"method": "The static pressure at that density, in r²SCAN+rVV10 by our DFT code.", "known_error": "It was within 1.5 GPa of VASP's in 19 films. It depends on the quench, and isn't a prediction of a deposited film's stress.", "gpa": 5.4}, "thermal_conductivity": {"method": "Calculated by the harmonic theory of Allen and Feldman, in r²SCAN+rVV10 without spin, by our plane-wave PAW DFT code. That relaxed the cell's atoms again at its volume, to 0.003 eV/Å, and found its force constants by perturbation theory, at 500 eV and the k-point (¼, ¼, ¼). They were interpolated to 4×4×4 wavevectors. The long-ranged forces of the Born charges are left out in this cell, where the filled and empty levels at that k-point, which may be a defect's, lie within 0.5 eV, and the levels there are smeared by 0.05 eV. A mode's diffusivity sums its couplings to the others by the heat flux, and we gave that sum's delta function a Gaussian's standard deviation of 2.8 meV, which is four spacings of the lower half of the modes. The modes have Bose–Einstein statistics, and the structure is frozen at every temperature. Anharmonicity, the long free paths of sound waves, any electrons' heat and a film's interfaces are left out.", "known_error": "It failed its check, and can read far too low. For 17 films of silicon nitride, silicon and carbon at room temperature, it gave a median 0.7 of the measured value, and 0.4 to 1.0 for eight in ten. It told them apart no better than one constant does. Hydrogenated silicon came out at a third of the measured value, and a bulk diamond-like carbon at under a tenth. Three carbon films read 0.8 to 1.5 at room temperature, and 0.4 to 0.9 at 100 K.", "cautions": ["Some of these results are doubtful; see the notes after them."], "at_300_k_w_per_m_k": 1.8, "along_x_y_and_z_at_300_k_w_per_m_k": [1.41, 2.12, 1.86], "by_temperature_w_per_m_k": {"100 K": 0.441, "150 K": 0.815, "200 K": 1.18, "250 K": 1.51, "300 K": 1.8, "400 K": 2.22, "500 K": 2.5, "600 K": 2.68}, "notes_on_the_results": {"cautions": ["In this cell, halving or doubling the Gaussian changes the value at 300 K by 11%.", "In this cell, halving or doubling the Gaussian changes the value at 100 K by 33%."]}}, "notes_on_the_results": {"remarks": ["1 of the 6 melts ended with crystallites or stacked layers, and is left out."]}, "run_times": ["r²SCAN+rVV10 relaxation, perturbation theory and Allen–Feldman sums in our DFT code (120 atoms): 346 s on 16 vCPUs (AMD EPYC)."]}